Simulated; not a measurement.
{"formula": "Ca2Au4Al3Sn", "space_group": "P-4m2", "property": "Bader charges", "method": {"name": "r²SCAN, with Bader's analysis of the density", "program": "our DFT code", "known_error": "In our tests on over 100 crystals, our DFT code's and VASP's mean charges of an element differed by 0.01 e in the median, and by about 0.3 e at most, in perchlorates, where our DFT code's match a calculation with all the electrons."}, "notes": ["Sites are numbered by element in the order of the structure's list, and are given only where an element's atoms differ by 0.05 e or more.", "A Bader charge is not an oxidation state: in a salt it's usually smaller, and in an alloy it also counts how the atoms share the space.", "Our own script averages the atoms' charges, and gives any maximum of the density on a bond between two like atoms of a non-metal or metalloid to those atoms.", "Electrons between the atoms, as in an electride, count as an atom's unless the density has a maximum there.", "The values leave out spin–orbit coupling."], "structure": {"cell": {"a": 4.393, "c": 10.874}, "sites": [["Ca", "2g", 0, 0.5, 0.2423], ["Au", "1a", 0, 0, 0], ["Au", "1b", 0.5, 0.5, 0], ["Au", "2g", 0, 0.5, 0.6497], ["Al", "1c", 0.5, 0.5, 0.5], ["Al", "2g", 0, 0.5, 0.878], ["Sn", "1d", 0, 0, 0.5]], "relaxed_in": "r²SCAN", "starting_structure": "a calculated one from the Alexandria database"}, "values": {"mean_charges_e": {"Ca": 1.45, "Au": -1.96, "Al": 1.58, "Sn": 0.18}, "charges_of_unlike_sites_e": {"Au1": -1.8, "Au2": -1.78, "Au3": -2.12, "Al1": 1.3, "Al2": 1.72}, "mean_basin_volumes_Å3": {"Ca": 14.5, "Au": 31.9, "Al": 9.9, "Sn": 23.3}}, "ground_state": {"method": "r²SCAN", "program": "our DFT code", "energy_above_hull_meV_per_atom": 49, "magnetic_order": "none"}, "run_times": {"this_property": ["Our DFT code, r²SCAN single point with Bader charges (10 atoms, 432 k-points): 45 s on 4 vCPUs (AMD EPYC)."]}}